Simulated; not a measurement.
{"formula": "Ti8AlSb2", "space_group": "C2/m", "property": "electric field gradients and quadrupole couplings", "method": {"name": "r²SCAN", "program": "dft", "known_error": "In our tests on 74 crystals, none a known magnet or with a U, 83 quadrupole couplings lay typically 10% from the measured ones, but small ones can be far off, and in four salts with nearly degenerate d orbitals Fe's Mössbauer splittings were mostly 1.6 to 3 times too large."}, "notes": ["The gradients are for atoms at rest. Vzz is the tensor's principal value of largest size. A coupling is the size of eQVzz/h, for the isotope's tabulated quadrupole moment Q (Stone, IAEA, INDC(NDS)-0833, 2021). A site's number counts its element's sites in the structure's order.", "Spin–orbit coupling is left out, which can move the gradients at and beside Sb. In our tests it moved some heavy elements' by next to nothing, and Bi's in Bi₂Se₃ by over half.", "The gradients are those of the magnetic state, whose order, uneven filling of the orbitals or slight distortion can give a site a gradient or an asymmetry that the structure's symmetry forbids. Where it makes a site's atoms differ, the largest is given. An NQR line leaves out the hyperfine field of that order, which would split it.", "The remaining notes are on the crystal's structure and ground state.", "r²SCAN can give a metal moments that are too large, or that the real one lacks, and can choose the wrong order."], "caution": "Some of these results are doubtful; see the notes after them.", "values": {"sites": {"Ti1": {"Vzz_1e21_V_per_m2": -4.06, "asymmetry": 0.57, "isotope": "49Ti", "quadrupole_coupling_size_MHz": 24.2, "highest_NQR_line_MHz": 5.02}, "Ti2": {"Vzz_1e21_V_per_m2": 1.33, "asymmetry": 0.29, "isotope": "49Ti", "quadrupole_coupling_size_MHz": 7.95, "highest_NQR_line_MHz": 1.69}, "Ti3": {"Vzz_1e21_V_per_m2": -5.68, "asymmetry": 0.27, "isotope": "49Ti", "quadrupole_coupling_size_MHz": 33.9, "highest_NQR_line_MHz": 7.21}, "Ti4": {"Vzz_1e21_V_per_m2": -1.78, "asymmetry": 0.14, "isotope": "49Ti", "quadrupole_coupling_size_MHz": 10.6, "highest_NQR_line_MHz": 2.27}, "Al": {"Vzz_1e21_V_per_m2": -0.65, "asymmetry": 0.15, "isotope": "27Al", "quadrupole_coupling_size_MHz": 2.29, "highest_NQR_line_MHz": 0.684}, "Sb": {"Vzz_1e21_V_per_m2": 6.01, "asymmetry": 0.2, "Vzz_axis": "towards a neighbouring Ti", "isotope": "121Sb", "quadrupole_coupling_size_MHz": 78.9, "highest_NQR_line_MHz": 23.5}}}, "structure": {"cell": {"a": 15.623, "b": 3.877, "c": 7.027, "beta": 110.88}, "sites": [["Ti", "4i", 0.0785, 0, 0.4465], ["Ti", "4i", 0.1738, 0, 0.9237], ["Ti", "4i", 0.359, 0, 0.7928], ["Ti", "4i", 0.4588, 0, 0.241], ["Al", "2a", 0, 0, 0], ["Sb", "4i", 0.2929, 0, 0.3363]], "relaxed_in": "r²SCAN", "starting_structure": "a calculated one from the Alexandria database"}, "ground_state": {"method": "r²SCAN", "program": "dft", "energy_above_hull_meV_per_atom": 71, "magnetic_order": "antiferromagnetic"}, "notes_on_the_results": {"notes": ["By Löwdin's projections, Sb's p orbital along the axis of Vzz holds 1.28 electrons, and the two across it 1.32 each on average. These counts move charge from anions to cations, so they compare only between sites with like neighbours, and to about 0.03 electron. In our tests an imbalance of under 0.2 electron followed the gradient poorly.", "At Ti1, Ti2, Ti3, Ti4 and Al, a coarser mesh of k-points may change the gradient by up to a quarter, or by 0.04 × 10²¹ V/m² where it is small.", "The remaining notes are on the crystal's structure and ground state.", "In its magnetic order, a distortion strains the crystal by up to 0.3% and shifts atoms by up to 0.01 Å, which is averaged out in the structure that is given."]}, "run_times": {"this_property": ["r²SCAN single point with electric field gradients, 2 runs (22 atoms, spin-polarised): 82 s (245 k-points) and 10 min (504 k-points) on 16 vCPUs.", "r²SCAN single point (22 atoms, 240 k-points, spin-polarised): 7.0 min on 16 vCPUs (Intel Xeon).", "Together these used 5.0 vCPU-hours."]}}